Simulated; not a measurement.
{"formula": "ZrPt2Zn2", "space_group": "I4/mmm", "property": "electric field gradients and quadrupole couplings", "method": {"name": "r²SCAN", "program": "dft", "known_error": "These runs use's own PAW data, which differ from the ground state's."}, "notes": ["The gradients are for atoms at rest. Vzz is the tensor's principal value of largest size. A coupling is the size of eQVzz/h, for the isotope's tabulated quadrupole moment Q (Stone, IAEA, INDC(NDS)-0833, 2021).", "Spin–orbit coupling is left out, which can move the gradients at and beside Pt. In our tests it moved some heavy elements' by next to nothing, and Bi's in Bi₂Se₃ by over half.", "We haven't compared a gradient at Pt with measurement, so the known error doesn't cover it."], "caution": "Some of these results are doubtful; see the notes after them.", "values": {"sites": {"Zr": {"Vzz_1e21_V_per_m2": 11.9, "asymmetry": 0.0, "isotope": "91Zr", "quadrupole_coupling_size_MHz": 50.9, "highest_NQR_line_MHz": 15.3}, "Pt": {"Vzz_1e21_V_per_m2": -34.0, "asymmetry": 0.0, "Vzz_axis": "along c (towards a neighbouring Pt)"}, "Zn": {"Vzz_1e21_V_per_m2": -3.35, "asymmetry": 0.0, "isotope": "67Zn", "quadrupole_coupling_size_MHz": 9.88, "highest_NQR_line_MHz": 2.96}}}, "structure": {"cell": {"a": 3.575, "c": 13.122}, "sites": [["Zr", "2a", 0, 0, 0], ["Pt", "4e", 0, 0, 0.3974], ["Zn", "4d", 0, 0.5, 0.25]], "relaxed_in": "r²SCAN", "starting_structure": "a calculated one from the Alexandria database"}, "ground_state": {"method": "r²SCAN", "program": "dft", "energy_above_hull_meV_per_atom": 80, "magnetic_order": "none"}, "notes_on_the_results": {"notes": ["By Löwdin's projections in the DFT code, Pt's d orbitals hold 9.13 electrons, and dxy + dx²−y² − (dxz + dyz)/2 − dz² is +0.04, with z along the axis of Vzz. These counts move charge from anions to cations, so they compare only between sites with like neighbours, and to about 0.03 electron. A positive imbalance makes Vzz more positive, but uneven p orbitals, which aren't counted, often outweigh it.", "The gradient at Pt is what is left of large parts that cancel.", "At Zr and Zn, a coarser mesh of k-points may change the gradient by up to a quarter, or by 0.04 × 10²¹ V/m² where it is small.", "The remaining notes are on the crystal's structure and ground state.", "Another structure of this formula, one from Alexandria in space group P2_1/m, lies 54 meV per atom below the crystal."]}, "run_times": {"this_property": ["r²SCAN single point with electric field gradients (5 atoms, 4,608 k-points): 47 s on 4 vCPUs (Intel Xeon).", "r²SCAN single point with electric field gradients on a coarser k-mesh as a check (5 atoms, 2,352 k-points): 14 s on 4 vCPUs (Intel Xeon).", "r²SCAN single point (5 atoms, 1,125 k-points): 16 s on 4 vCPUs (Intel Xeon).", "Together these used 5.1 vCPU-minutes."]}}